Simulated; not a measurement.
{"formula": "K4Ta2S11", "space_group": "P-1", "property": "effective masses", "method": {"name": "r²SCAN+rVV10 without spin–orbit coupling or phonons, as the bare bands' conductivity masses, averaged over each edge's carriers at 300 K", "program": "The DFT code and BoltzTraP2 26.3.1"}, "notes": ["A carrier's mass is the harmonic mean over directions.", "The distance to the next band is the least at one k-point, among the states within 0.1 eV of the edge.", "Coordinates of k are in the reciprocal axes of the conventional cell.", "The remaining notes are on the crystal's structure and ground state.", "The gap in r²SCAN+rVV10 is typically 20 to 30% too narrow, by our tests."], "caution": "Some of these results are doubtful; see the notes after them.", "values": {"electron_mass_mₑ": 3.8, "electron_masses_by_direction_mₑ": {"at 11° from c": 2.2, "at 11° from [110]": 4.0, "at 30° from [1−11]": 10}, "electron_density_of_states_mass_mₑ": 4.3, "effective_density_of_conduction_states_at_300_K_per_cm3": 2.3e+20, "conduction_bottom_at": "near k = (−0.34, 0.23, 0.08)", "distance_to_the_next_conduction_band_eV": 0.04, "hole_mass_mₑ": 7.2, "hole_masses_by_direction_mₑ": {"at 9° from a": 5.1, "at 7° from the normal to the ac plane": 7.0, "at 8° from c": 13}, "hole_density_of_states_mass_mₑ": 6.7, "effective_density_of_valence_states_at_300_K_per_cm3": 4.3e+20, "valence_top_at": "near k = (0.11, −0.22, 0.22)", "distance_to_the_next_valence_band_eV": 0.0}, "structure": {"cell": {"a": 7.424, "b": 11.392, "c": 11.392, "alpha": 68.21, "beta": 86.92, "gamma": 82.06}, "sites": [["K", "2i", 0.0344, 0.2987, 0.1782], ["K", "2i", 0.2384, 0.8628, 0.5081], ["K", "2i", 0.2535, 0.828, 0.0678], ["K", "2i", 0.2952, 0.4611, 0.3887], ["Ta", "2i", 0.1585, 0.3618, 0.806], ["Ta", "2i", 0.251, 0.1342, 0.6646], ["S", "2i", 0.0129, 0.3157, 0.6369], ["S", "2i", -0.0071, 0.9995, 0.253], ["S", "2i", 0.1023, 0.5759, 0.1108], ["S", "2i", 0.173, 0.1269, 0.9138], ["S", "2i", 0.2207, 0.5626, 0.6363], ["S", "2i", 0.2684, 0.8978, 0.7665], ["S", "2i", 0.2803, 0.1569, 0.4594], ["S", "2i", 0.3294, 0.2161, 0.9932], ["S", "2i", 0.3485, 0.5219, 0.8094], ["S", "2i", 0.456, 0.2901, 0.6718], ["S", "2i", 0.4408, 0.9028, 0.2571]], "relaxed_in": "r²SCAN+rVV10", "starting_structure": "a calculated one from the Materials Project"}, "ground_state": {"method": "r²SCAN+rVV10", "program": "dft", "energy_above_hull_meV_per_atom": 0, "magnetic_order": "none"}, "notes_on_the_results": {"on_the_method": {"known_error": "We have no test on bands as narrow as its electrons' and holes', whose masses depend strongly on the functional, and whose real carriers often hop as small polarons."}}, "run_times": {"this_property": ["r²SCAN+rVV10 single point with band energies, 6 runs (34 atoms, 12 k-points): from 13 s (bands at 2 k-points) to 2.0 min (bands at 320 k-points) on 16 vCPUs (AMD EPYC), summing to 7.6 min.", "BoltzTraP2, band interpolation and Boltzmann transport (34 atoms, 13 bands, 553 irreducible k-points): 5 s on 4 vCPUs (AMD EPYC).", "Together these used 2.0 vCPU-hours."]}}